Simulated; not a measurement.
{"formula": "HfTaV4", "space_group": "F-43m", "property": "Bader charges", "method": {"name": "r²SCAN, with Bader's analysis of the density", "program": "our DFT code", "known_error": "In our tests on over 100 crystals, our DFT code's and VASP's mean charges of an element differed by 0.01 e in the median, and by about 0.3 e at most, in perchlorates, where our DFT code's match a calculation with all the electrons."}, "notes": ["A Bader charge is not an oxidation state: in a salt it's usually smaller, and in an alloy it also counts how the atoms share the space.", "Our own script averages the atoms' charges, and gives any maximum of the density on a bond between two like atoms of a non-metal or metalloid to those atoms.", "Electrons between the atoms, as in an electride, count as an atom's unless the density has a maximum there.", "The values leave out spin–orbit coupling."], "caution": "The crystal's structure or ground state is in some doubt; see the notes after the results.", "values": {"mean_charges_e": {"Hf": 1.11, "Ta": -0.13, "V": -0.24}, "mean_basin_volumes_Å3": {"Hf": 15.1, "Ta": 20.2, "V": 14.5}}, "structure": {"cell": {"a": 7.2}, "sites": [["Hf", "4a", 0, 0, 0], ["Ta", "4c", 0.25, 0.25, 0.25], ["V", "16e", 0.625, 0.625, 0.625]], "relaxed_in": "r²SCAN", "starting_structure": "a calculated one from the Materials Project"}, "ground_state": {"method": "r²SCAN", "program": "our DFT code", "energy_above_hull_meV_per_atom": 48, "magnetic_order": "ferromagnetic", "kind_of_order_is_decided_in_this_method": false}, "notes_on_the_results": {"notes": ["The remaining notes are on the crystal's structure and ground state.", "The magnetic order is undecided, since the lowest states are too close to rank with confidence. DFT often gives a metal weak moments that the real one lacks, so this one's may not be real."]}, "run_times": {"this_property": ["Our DFT code, r²SCAN single point with Bader charges (6 atoms, 1,024 k-points, spin-polarised): 49 s on 4 vCPUs (AMD EPYC)."]}}